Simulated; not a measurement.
{"material": "HfO2 with In on 6.25% of the cation sites and compensating vacancies on 1.56% of the O sites, as a (001) film at -2% biaxial strain", "series": ["HfO2 with 2 X on cation sites and 1 anion vacancy, in a cell of 32 formula units, as a (001) film at -2% strain: the element X changes", "Fluorite oxides with 2 In on cation sites and 1 anion vacancy, in a cell of 32 formula units, as a (001) film at -2% strain: the host changes", "HfO2 with 2 In on cation sites and 1 anion vacancy, in a cell of 32 formula units, as a (001) film: the strain changes"], "method": "Plane-wave PAW DFT in our DFT code, with static nuclei, in a neutral periodic cell of 32 formula units, Hf30In2O63. Structures were searched with the learned potential PET-MAD, which also proposed the steps, and relaxed on r²SCAN+rVV10's forces at the k-point (¼, ¼, ¼). Values in r²SCAN, PBEsol and LDA are each relaxed again in that functional, on its own lattice, and HSE06's are single points on the r²SCAN+rVV10 structures. Energies, gaps and charges are taken on four k-points that include Γ, after a search for lower electronic states, which also tries spin in the main method, and in the others if the gap is narrow. A gap is between the last filled and the first empty level there, a defect's included. The smooth cutoff is centred at 570 eV, or 510 eV in HSE06. The film is a bulk cell with no surfaces, whose plane is held at this strain from the same composition's stress-free polar phase (positive is tensile). It can stretch and shear out of that plane. The polar phase's long axis is a, its polar and spacer layers alternate along b, and its polar axis is c. Space groups are those of the pure oxides. Each phase was tested for a plateau by relaxing its atoms further, towards 0.001 eV/Å, and then its cell if they moved, and any fall of over 0.5 meV per formula unit was kept. The cations are in one fixed quasi-random arrangement. Coordinations are Hoppe's effective ones, with their weighted bond lengths. PET-MAD tried each compensating vacancy or guest anion on each site in turn, separately in each stress-free phase. The search for the tetragonal phase leans against forms in which Hf and Zr lose their eighth bond, and of two searches for a sevenfold phase, one that keeps it whole is preferred to one that half collapses. Each rival phase is clamped to the same plane, in the lowest of the orientations that fit it best. The polar phase has the film's named orientation, and is listed again in its own lowest one, which is the fair match for its rivals. Lattices are in the first one's axes. The orientations that are tried follow the pure phase's shape and symmetry, so with dopants or vacancies an untried one can lie lower. The other methods keep the main one's orientations, which needn't be their lowest, as the functionals differ in how far they favour a denser one. A phase that wasn't found may last in an orientation that fits less well. Two cells' levels are lined up by the mean electrostatic potential at their O atoms. There is no vibrational, surface or interface energy.", "known_errors": ["The checks against measurements give mean differences, for r²SCAN+rVV10 unless another method is named. Our marks were set beforehand. A value's is in brackets, and changes between compositions or stresses have to be within 50% of their size, with 80% going the right way.", "The polar phase's lattice constants, against measured ones of HfO2 with Ce, Y or Zr and of ZrO2: 0.6% off on 16 values (mark 1%). This met our marks.", "The HSE06 gap, against a film of Hf0.5Zr0.5O2: 6% too high on 1 value (mark 10%). This met our marks.", "The tetragonal phase's energy over the monoclinic's at 0 K, against the heats of that change in hot HfO2 and ZrO2: 28% too high on 2 values (mark 30%); the change is 98% off. This missed our marks.", "Whether the dopants with which one lab found a high remanent polarisation (Y, La, Sr, Ba, Nd, Sm and Er) favour polar over monoclinic HfO2, at 6.25%, more than those with a low one (Al, Ga, In, Mg, Co and Ni): 42 of 42 pairs go the right way. This met our marks. The order within either group wasn't tested.", "Which way HfO2's phases move with more Y, Sr, Ba, Mg or Ce, against experiment: 5 of 6 go the right way. This met our marks. The wrong one is Mg's.", "Other dopants weren't checked, nor the effects of vacancies or strain.", "VASP's r²SCAN+rVV10 differs by 6% on 23 energies (of 36 meV per formula unit on average).", "In undoped crystals, on 33 energies (of 47 meV per formula unit on average), the differences from the RPA are 6% for r²SCAN+rVV10, 33% for r²SCAN, 13% for PBEsol, 35% for LDA and 50% for HSE06.", "A doped cell's stress-free phases are searched twice, the second time harder. So a lower form may remain.", "Another quasi-random arrangement of the dopants changed 84 energies between phases by 24% on average, and 28 meV per formula unit at most."], "doubts": ["Some of these results are doubtful; see the notes after them."], "energy_over_the_polar_phase_meV_per_formula_unit": {"monoclinic (P2₁/c)": {"r²SCAN+rVV10": -35.0, "r²SCAN": -50.3, "PBEsol": -48.4, "LDA": -37.7, "HSE06": -55.2, "methods_agree_on_the_sign": "yes"}, "antipolar orthorhombic (Pbca)": {"r²SCAN+rVV10": -45.0, "r²SCAN": -39.9, "PBEsol": -39.7, "LDA": -42.6, "HSE06": -47.3, "methods_agree_on_the_sign": "yes"}, "tetragonal (P4₂/nmc)": {"r²SCAN+rVV10": 45.0, "r²SCAN": 46.6, "PBEsol": 38.3, "LDA": 31.8, "HSE06": 38.1, "methods_agree_on_the_sign": "yes"}, "non-polar orthorhombic (Pbcn)": {"r²SCAN+rVV10": 42.4, "r²SCAN": 0.5, "PBEsol": 38.7, "HSE06": -28.4, "methods_agree_on_the_sign": "no among these, but there is no value in LDA"}, "best-oriented polar": {"r²SCAN+rVV10": -25.6, "r²SCAN": -24.6, "PBEsol": -24.4, "LDA": -25.8, "HSE06": -34.6, "methods_agree_on_the_sign": "yes"}}, "lowest_of_these": {"r²SCAN+rVV10": "antipolar", "r²SCAN": "monoclinic", "PBEsol": "monoclinic", "LDA": "antipolar", "HSE06": "monoclinic"}, "changes": {"from": "HfO2 with In on 6.25% of the cation sites and compensating vacancies on 1.56% of the O sites, as a (001) film at 0% biaxial strain", "the monoclinic (P2₁/c) phase's energy over that of the polar phase in the film's named orientation, in meV per formula unit": {"r²SCAN+rVV10": 1.6, "r²SCAN": 0.3, "PBEsol": 2.0, "LDA": 3.2, "HSE06": 0.8, "methods_agree_on_the_sign": "too close to tell"}, "the antipolar orthorhombic (Pbca) phase's energy over that of the polar phase in the film's named orientation, in meV per formula unit": {"r²SCAN+rVV10": -29.8, "r²SCAN": -28.6, "PBEsol": -28.6, "LDA": -30.2, "HSE06": -38.6, "methods_agree_on_the_sign": "yes"}, "the tetragonal (P4₂/nmc) phase's energy over that of the polar phase in the film's named orientation, in meV per formula unit": {"r²SCAN+rVV10": -8.7, "r²SCAN": -6.3, "PBEsol": -9.4, "LDA": -13.9, "HSE06": -9.5, "methods_agree_on_the_sign": "yes", "note": "In the other case the tetragonal cell has lost many of its eighth bonds."}, "the non-polar orthorhombic (Pbcn) phase's energy over that of the polar phase in the film's named orientation, in meV per formula unit": {"r²SCAN+rVV10": -47.1, "r²SCAN": -48.9, "PBEsol": -44.6, "HSE06": -49.6, "methods_agree_on_the_sign": "yes among these, but there is no value in LDA", "note": "The other case's record lists a doubt on this."}, "the best-oriented polar phase's energy over that of the polar phase in the film's named orientation, in meV per formula unit": {"r²SCAN+rVV10": -25.6, "r²SCAN": -24.6, "PBEsol": -24.4, "LDA": -25.8, "HSE06": -34.6, "methods_agree_on_the_sign": "yes"}, "the polar phase's gap, in eV": {"r²SCAN+rVV10": -0.03, "r²SCAN": -0.02, "PBEsol": -0.03, "LDA": -0.05, "HSE06": -0.03, "methods_agree_on_the_sign": "too close to tell"}, "the polar phase's last filled and first empty levels, in eV": {"HSE06": [0.06, 0.03]}}, "phases": {"polar orthorhombic (Pca2₁)": {"search": "PET-MAD relaxed 17 starts, of which 17 kept this phase, and r²SCAN+rVV10 refined 1.", "r²SCAN+rVV10": {"a_b_c_A": [5.127, 4.928, 5.131], "angles_deg": [90.1, 89.9, 90.0], "volume_per_cation_site_A3": 32.41, "by_element": {"In": {"coordination": 6.1, "bond_A": 2.155, "bader_charge_e": 2.01}, "Hf": {"coordination": 6.7, "bond_A": 2.113, "bader_charge_e": 2.72}, "O": {"coordination": 3.4, "bond_A": 2.114, "bader_charge_e": -1.36}}, "mean_anion_shifts_from_fluorite_A": {"tetragonal_along_a": 0.324, "polar_along_c": 0.279, "antipolar_along_c": 0.284}, "mean_stress_in_the_plane_GPa": -10.2, "rms_shift_from_the_pure_phase_A": 0.1}, "r²SCAN": {"a_b_c_A": [5.143, 4.939, 5.144], "angles_deg": [90.1, 89.9, 90.0]}, "PBEsol": {"a_b_c_A": [5.126, 4.927, 5.131], "angles_deg": [90.1, 89.9, 90.0]}, "LDA": {"a_b_c_A": [5.08, 4.888, 5.089], "angles_deg": [90.1, 89.9, 90.0]}, "gap_eV": {"r²SCAN+rVV10": 3.91, "r²SCAN": 3.99, "PBEsol": 3.47, "LDA": 3.44, "HSE06": 5.05}, "lowest_sites_found": [{"what": "anion vacancy", "bonded_sites": ["Hf", "Hf", "In"], "nearest_dopant_A": 2.2}]}, "monoclinic (P2₁/c)": {"search": "PET-MAD relaxed 20 starts, of which 20 kept this phase, and r²SCAN+rVV10 refined 4.", "r²SCAN+rVV10": {"a_b_c_A": [5.127, 4.928, 5.346], "angles_deg": [98.0, 90.0, 90.0], "volume_per_cation_site_A3": 33.44, "by_element": {"In": {"coordination": 5.9, "bond_A": 2.146, "bader_charge_e": 2.0}, "Hf": {"coordination": 6.6, "bond_A": 2.106, "bader_charge_e": 2.71}, "O": {"coordination": 3.4, "bond_A": 2.108, "bader_charge_e": -1.35}}, "mean_stress_in_the_plane_GPa": -9.5}, "r²SCAN": {"a_b_c_A": [5.143, 4.939, 5.376], "angles_deg": [98.1, 90.0, 90.0]}, "PBEsol": {"a_b_c_A": [5.126, 4.927, 5.359], "angles_deg": [98.2, 90.0, 90.0]}, "LDA": {"a_b_c_A": [5.08, 4.888, 5.31], "angles_deg": [98.3, 90.0, 90.0]}, "gap_eV": {"r²SCAN+rVV10": 3.85, "r²SCAN": 3.93, "PBEsol": 3.39, "LDA": 3.36, "HSE06": 4.97}, "last_filled_and_first_empty_levels'_shifts_from_the_polar_phase_eV": {"HSE06": [-0.11, -0.18]}, "lowest_sites_found": [{"what": "anion vacancy", "bonded_sites": ["Hf", "Hf", "In"], "nearest_dopant_A": 2.0}]}, "antipolar orthorhombic (Pbca)": {"search": "PET-MAD relaxed 18 starts, of which 18 kept this phase, and r²SCAN+rVV10 refined 1.", "r²SCAN+rVV10": {"a_b_c_A": [5.127, 4.928, 5.234], "angles_deg": [90.0, 90.3, 90.0], "volume_per_cation_site_A3": 33.06, "by_element": {"In": {"coordination": 6.4, "bond_A": 2.184, "bader_charge_e": 2.01}, "Hf": {"coordination": 6.7, "bond_A": 2.129, "bader_charge_e": 2.72}, "O": {"coordination": 3.4, "bond_A": 2.131, "bader_charge_e": -1.36}}, "mean_stress_in_the_plane_GPa": 0.2}, "r²SCAN": {"a_b_c_A": [5.143, 4.939, 5.246], "angles_deg": [90.0, 90.3, 90.0]}, "PBEsol": {"a_b_c_A": [5.126, 4.927, 5.234], "angles_deg": [90.0, 90.3, 90.0]}, "LDA": {"a_b_c_A": [5.08, 4.888, 5.191], "angles_deg": [90.0, 90.3, 90.0]}, "gap_eV": {"r²SCAN+rVV10": 4.13, "r²SCAN": 4.2, "PBEsol": 3.66, "LDA": 3.64, "HSE06": 5.21}, "last_filled_and_first_empty_levels'_shifts_from_the_polar_phase_eV": {"HSE06": [-0.15, 0.02]}, "lowest_sites_found": [{"what": "anion vacancy", "bonded_sites": ["Hf", "Hf", "Hf", "In"], "nearest_dopant_A": 2.2}]}, "tetragonal (P4₂/nmc)": {"search": "PET-MAD relaxed 18 starts, of which 18 kept this phase, and r²SCAN+rVV10 refined 3.", "r²SCAN+rVV10": {"a_b_c_A": [5.127, 4.928, 5.131], "angles_deg": [90.2, 90.4, 90.0], "volume_per_cation_site_A3": 32.41, "by_element": {"In": {"coordination": 6.2, "bond_A": 2.172, "bader_charge_e": 2.0}, "Hf": {"coordination": 6.8, "bond_A": 2.127, "bader_charge_e": 2.73}, "O": {"coordination": 3.5, "bond_A": 2.129, "bader_charge_e": -1.36}}, "mean_stress_in_the_plane_GPa": -8.7, "rms_shift_from_the_pure_phase_A": 0.3, "share_of_Hf_and_Zr_with_eight_bonds_of_those_that_vacancies_allow": 0.53}, "r²SCAN": {"a_b_c_A": [5.143, 4.939, 5.147], "angles_deg": [90.2, 90.6, 90.0]}, "PBEsol": {"a_b_c_A": [5.126, 4.927, 5.134], "angles_deg": [90.2, 90.5, 90.0]}, "LDA": {"a_b_c_A": [5.08, 4.888, 5.088], "angles_deg": [90.2, 90.4, 90.0]}, "gap_eV": {"r²SCAN+rVV10": 4.13, "r²SCAN": 4.16, "PBEsol": 3.58, "LDA": 3.62, "HSE06": 5.23}, "last_filled_and_first_empty_levels'_shifts_from_the_polar_phase_eV": {"HSE06": [-0.02, 0.16]}, "lowest_sites_found": [{"what": "anion vacancy", "bonded_sites": ["Hf", "Hf", "Hf", "In"], "nearest_dopant_A": 2.0}]}, "non-polar orthorhombic (Pbcn)": {"search": "PET-MAD relaxed 17 starts, of which 17 kept this phase, and r²SCAN+rVV10 refined 1.", "r²SCAN+rVV10": {"a_b_c_A": [5.127, 4.928, 5.703], "angles_deg": [90.2, 90.5, 90.0], "volume_per_cation_site_A3": 36.02, "by_element": {"In": {"coordination": 5.4, "bond_A": 2.127, "bader_charge_e": 1.99}, "Hf": {"coordination": 5.7, "bond_A": 2.072, "bader_charge_e": 2.73}, "O": {"coordination": 2.9, "bond_A": 2.076, "bader_charge_e": -1.36}}, "mean_stress_in_the_plane_GPa": -2.9}, "r²SCAN": {"a_b_c_A": [5.143, 4.939, 5.746], "angles_deg": [90.2, 90.2, 90.0]}, "PBEsol": {"a_b_c_A": [5.126, 4.927, 5.712], "angles_deg": [90.2, 90.5, 90.0]}, "gap_eV": {"r²SCAN+rVV10": 3.7, "r²SCAN": 3.74, "PBEsol": 3.35, "HSE06": 4.85}, "last_filled_and_first_empty_levels'_shifts_from_the_polar_phase_eV": {"HSE06": [-0.41, -0.61]}, "lowest_sites_found": [{"what": "anion vacancy", "bonded_sites": ["Hf", "Hf", "In"], "nearest_dopant_A": 2.0}]}, "best-oriented polar": {"search": "PET-MAD relaxed 18 starts, of which 18 kept this phase, and r²SCAN+rVV10 refined 1.", "r²SCAN+rVV10": {"a_b_c_A": [5.127, 4.928, 5.254], "angles_deg": [89.8, 89.9, 90.0], "volume_per_cation_site_A3": 33.19, "by_element": {"In": {"coordination": 6.1, "bond_A": 2.175, "bader_charge_e": 2.0}, "Hf": {"coordination": 6.7, "bond_A": 2.127, "bader_charge_e": 2.73}, "O": {"coordination": 3.4, "bond_A": 2.128, "bader_charge_e": -1.36}}, "mean_stress_in_the_plane_GPa": -1.2}, "r²SCAN": {"a_b_c_A": [5.143, 4.939, 5.27], "angles_deg": [89.8, 89.8, 90.0]}, "PBEsol": {"a_b_c_A": [5.126, 4.927, 5.253], "angles_deg": [89.8, 89.8, 90.0]}, "LDA": {"a_b_c_A": [5.08, 4.888, 5.207], "angles_deg": [89.8, 89.9, 90.0]}, "gap_eV": {"r²SCAN+rVV10": 3.94, "r²SCAN": 4.01, "PBEsol": 3.51, "LDA": 3.49, "HSE06": 5.08}, "last_filled_and_first_empty_levels'_shifts_from_the_polar_phase_eV": {"HSE06": [-0.09, -0.05]}}}, "r²SCAN+rVV10_structure_of_the_polar_phase": {"cell_A": [[10.255, 0.0, 0.0], [0.0, 9.855, 0.0], [0.022, -0.023, 10.261]], "fractional_positions": {"In": "0.0109 0.0113 0.9885; 0.2353 0.5028 0.2561", "Hf": "0.0168 0.0102 0.4984; 0.9850 0.2397 0.2481; 0.9829 0.2409 0.7494; 0.0182 0.5106 0.9993; 0.0166 0.5058 0.5056; 0.9751 0.7212 0.2580; 0.9837 0.7417 0.7487; 0.2502 0.0178 0.2582; 0.2329 0.0110 0.7511; 0.2660 0.2397 0.0027; 0.2690 0.2428 0.5049; 0.2333 0.5100 0.7498; 0.2628 0.7409 0.9980; 0.2648 0.7395 0.4981; 0.5180 0.0088 0.9980; 0.5200 0.0096 0.5014; 0.4867 0.2432 0.2500; 0.4836 0.2412 0.7522; 0.5140 0.5133 0.9976; 0.5157 0.5114 0.4997; 0.4797 0.7403 0.2478; 0.4817 0.7417 0.7491; 0.7355 0.0109 0.2468; 0.7339 0.0107 0.7484; 0.7663 0.2427 0.9993; 0.7679 0.2411 0.4980; 0.7277 0.5071 0.2483; 0.7325 0.5099 0.7496; 0.7686 0.7405 0.9977; 0.7649 0.7416 0.5012", "O": "0.1298 0.1177 0.1309; 0.1238 0.1496 0.3759; 0.1300 0.1467 0.6239; 0.1232 0.1564 0.8720; 0.0642 0.4100 0.1761; 0.1865 0.4135 0.4516; 0.0622 0.4155 0.6888; 0.1879 0.4151 0.9369; 0.1138 0.6711 0.1210; 0.1168 0.6426 0.3787; 0.1311 0.6483 0.6255; 0.1194 0.6452 0.8726; 0.1761 0.9056 0.4139; 0.0663 0.9117 0.6754; 0.1842 0.9096 0.9250; 0.3880 0.1016 0.1265; 0.3756 0.1059 0.3791; 0.3825 0.1031 0.6268; 0.3698 0.1023 0.8771; 0.3113 0.3230 0.1869; 0.4367 0.3391 0.4327; 0.3140 0.3359 0.6873; 0.4334 0.3376 0.9354; 0.3783 0.6071 0.1216; 0.3712 0.6063 0.3764; 0.3795 0.6038 0.6242; 0.3694 0.6036 0.8724; 0.3061 0.8427 0.1789; 0.4299 0.8444 0.4265; 0.3157 0.8408 0.6766; 0.4340 0.8383 0.9305; 0.6323 0.1476 0.1249; 0.6227 0.1468 0.3743; 0.6318 0.1489 0.6249; 0.6179 0.1474 0.8753; 0.5602 0.4155 0.1802; 0.6842 0.4130 0.4317; 0.5630 0.4139 0.6836; 0.6830 0.4136 0.9318; 0.6296 0.6501 0.1245; 0.6179 0.6496 0.3735; 0.6296 0.6478 0.6246; 0.6194 0.6497 0.8738; 0.5703 0.9089 0.1803; 0.6855 0.9117 0.4294; 0.5657 0.9120 0.6802; 0.6864 0.9128 0.9311; 0.8816 0.1050 0.1230; 0.8724 0.1008 0.3725; 0.8806 0.1034 0.6217; 0.8633 0.1112 0.8682; 0.8124 0.3349 0.1863; 0.9369 0.3362 0.4302; 0.8152 0.3403 0.6779; 0.9341 0.3402 0.9324; 0.8730 0.5965 0.1263; 0.8668 0.5981 0.3754; 0.8794 0.6046 0.6249; 0.8687 0.6019 0.8746; 0.8393 0.8474 0.1759; 0.9331 0.8368 0.4289; 0.8151 0.8398 0.6781; 0.9316 0.8346 0.9235"}}, "notes_on_the_results": {"doubts": ["The cell that is listed as tetragonal is so only on average. It has distorted with the cell's own period, and only 53% of the Hf and Zr that could have eight bonds keep them. An undistorted tetragonal phase would lie higher.", "In LDA, the Pbcn phase relaxed to a structure nearer to the monoclinic phase. It ended 0.16 Å rms from the pure monoclinic phase, with 0 atoms over 0.7 Å from its sites, and 26% of the way to the tetragonal phase."]}, "run_times": ["one phase's search with PET-MAD, and its r²SCAN+rVV10 relaxations in our DFT code, 5 runs (95 atoms): 650 to 1,295 s each on 4 vCPUs (AMD EPYC).", "one phase's search with PET-MAD, and its r²SCAN+rVV10 relaxations in our DFT code, 5 runs (95 atoms): 725 to 2,362 s each on 8 vCPUs (AMD EPYC).", "tighter r²SCAN+rVV10 relaxations of the phases in our DFT code, 7 runs (95 atoms): 67 to 136 s each on 8 vCPUs (AMD EPYC 9755, Intel Xeon).", "one phase's r²SCAN+rVV10 relaxations in our DFT code as a clamped film, with starts and steps from PET-MAD, 6 runs (95 atoms): 140 to 525 s each on 8 vCPUs (AMD EPYC 9755, Intel Xeon).", "r²SCAN+rVV10 single points in our DFT code, with a search for lower electronic states and Bader charges (95 atoms): 2,469 s on 8 vCPUs (AMD EPYC 9755).", "the phases, bands and saddle relaxed again in r²SCAN, in our DFT code, with steps from PET-MAD (95 atoms): 2,838 s on 8 vCPUs (AMD EPYC 9755).", "tighter r²SCAN relaxations of the phases in our DFT code (95 atoms): 516 s on 8 vCPUs (AMD EPYC 9755).", "r²SCAN single points in our DFT code, with a search for lower electronic states (95 atoms): 1,284 s on 8 vCPUs (AMD EPYC 9755).", "the phases, bands and saddle relaxed again in PBEsol, in our DFT code, with steps from PET-MAD (95 atoms): 2,311 s on 8 vCPUs (AMD EPYC 9755).", "tighter PBEsol relaxations of the phases in our DFT code (95 atoms): 310 s on 8 vCPUs (AMD EPYC 9755).", "PBEsol single points in our DFT code, with a search for lower electronic states (95 atoms): 327 s on 8 vCPUs (AMD EPYC 9755).", "the phases, bands and saddle relaxed again in LDA, in our DFT code, with steps from PET-MAD (95 atoms): 2,346 s on 8 vCPUs (AMD EPYC 9755).", "tighter LDA relaxations of the phases in our DFT code (95 atoms): 255 s on 8 vCPUs (AMD EPYC 9755).", "LDA single points in our DFT code, with a search for lower electronic states (95 atoms): 208 s on 8 vCPUs (AMD EPYC 9755).", "HSE06 single points in our DFT code, with a search for lower electronic states (95 atoms): 99 s on one H100."]}